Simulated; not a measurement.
{"title": "Ligand's removal by a reducing agent's fragment, on bare Ir(111): first SiF₄ dissociates at its bond to F; and in this step the two parts join again and leave", "sort": "ligand's removal by a reducing agent's fragment", "process": "Steps of this sort occur in the reducing step of a metal's deposition. These molecules and this surface are one of many combinations that were calculated for comparison, and need not be a working process.", "equation": "F* + SiF₃* → SiF₄", "notation": "A star marks what is bound to the surface.", "surface": "bare Ir(111), carrying the product of SiF₄ → SiF₃* + F*. Its Si atom is bonded to one Ir of the face's own", "molecules": ["SiF₄, silicon tetrafluoride"], "series": [{"series": "on several surfaces: first SiF₄ dissociates at its bond to F; and in this step the two parts join again and leave", "what_changes": "the surface", "here": "bare Ir(111)"}, {"series": "on bare Ir(111): first a precursor of Si dissociates at its bond to F; and in this step the two parts join again and leave", "what_changes": "the rest of the precursor", "here": "SiF₄"}], "method": {"slab": "The slab was cut from the bulk crystal, with 4 atomic layers. The lowest 2 are held at the bulk's places. The cell has r²SCAN+rVV10's own lattice constants. For this record DFT relaxed all but the 32 held atoms of the slab's 69 (Ir₆₄SiF₄), in a periodic cell of 10.84 by 10.84 Å at 120° (1.02 nm²) that is 25 Å high.", "dft": "Plane-wave PAW DFT in our DFT code, with a cutoff of 570 eV (around which the plane waves fade out), a 3×3 mesh of k-points shifted from Γ by 0.5 and 0.5 of a step, Gaussian smearing of 0.2 eV and a dipole correction. Each gas is one molecule in a box, at the same cutoff. Structures were converged on r²SCAN+rVV10's own forces, to 0.03 eV/Å unless a doubt says otherwise, by our optimiser, in which a learned potential only chooses the next point. Each energy is then a single point with a search for lower electronic states, magnetic ones included. The values in rev-vdW-DF2 and RPBE are such single points on r²SCAN+rVV10's structures, and not those methods' own minima or saddles. RPBE has no dispersion term, so can put a state that dispersion binds, as it does a large adsorbed molecule, far too high.", "search": "Paths were searched with the potential PET-MAD (PET-MAD-S 1.6, learned from r²SCAN without spin), with D3(BJ) added. From 1 choice of reacting atoms it relaxed 193 poses with the bonds half made, tried to climb from 5 of them to saddles, and drove the bonds from 20 other starts, and found 25 paths, repeats included. A second learned potential made 120 further searches for saddles. 3 of the lowest paths were then tried in DFT. The record gives one that runs downhill from the gas if there is one, and otherwise the lowest, preferring those without side reactions. Each saddle has a negative curvature in DFT, and was followed down on both sides. A lower path, or another reaction altogether, may exist.", "zero_point_terms": "They are harmonic, from the vibrations of 7 atoms at and around the reacting bonds, with all the others held. Each is for r²SCAN+rVV10's own states, and needn't suit a method whose value is between others.", "warnings": "The optimiser's points go through the program's interface for dynamics, which can warn of a trajectory's energy whenever the search jumps to an unrelated structure. A real change of electronic state at a given structure shows against its single point, and is then listed as a doubt."}, "known_errors": ["This sort of step hasn't been checked against measurements. Where 17 of our saddles' energies from the gas were set against experiments, mostly for small molecules on silicon and metals, r²SCAN+rVV10 was off by 0.38 eV on average (70% of their mean size), and too low in 16. On the same structures the error was 0.30 eV (55%) in rev-vdW-DF2, 0.28 eV (51%) in RPBE.", "In 97 random steps of this kind, searched with one potential, a second search with twice the tries found a path more than 0.1 eV lower, or one with no barrier, in 16, where barriers averaged 0.9 eV. Three slower ones hadn't ended, and neither search can find a mechanism that wasn't among its routes.", "On our structures, mostly of non-metals, VASP's single points repeated 133 of r²SCAN+rVV10's barriers to 0.008 eV on average (1% of their mean size), and 159 reaction energies to 0.012 eV (1%). A finer k-mesh moved such values by under 0.01 eV on average (under 1%), and by 0.17 eV at most.", "Energies are electronic ones, extrapolated to no smearing, with no zero-point, thermal or entropy terms and no spin–orbit coupling. They hold for this slab and coverage, and the slab's size wasn't varied for this case."], "reacting_bonds": {"site_and_mechanism": "from neighbouring sites", "bonds_to_form": ["Si65–F66"], "bonds_free_to_break_or_stay": ["Si65–Ir53", "F66–Ir52"]}, "outcome": "One saddle was found on the path.", "values": [{"quantity": "barrier", "definition": "The energy of the saddle less that of the surface before the step.", "eV": {"r²SCAN+rVV10": 0.39, "rev-vdW-DF2": 0.39, "RPBE": 0.42}, "agreement": "The slab's 2 methods with dispersion span 0.00 eV, or 0% of r²SCAN+rVV10's value.", "zero_point_term_to_add_eV": {"r²SCAN+rVV10": 0.0}}, {"quantity": "reverse barrier", "definition": "The energy of the saddle less that of the path's end.", "eV": {"r²SCAN+rVV10": 0.97, "rev-vdW-DF2": 1.03, "RPBE": 1.36}, "agreement": "The slab's 2 methods with dispersion span 0.06 eV, or 6% of r²SCAN+rVV10's value.", "zero_point_term_to_add_eV": {"r²SCAN+rVV10": -0.03}}, {"quantity": "reaction energy", "definition": "The energy of the products apart less that of the surface before the step. It's negative where the step releases energy. The surface after was relaxed from this path's end, and may not be in its lowest form.", "eV": {"rev-vdW-DF2": -0.45, "RPBE": -1.18}, "zero_point_term_to_add_eV": {"r²SCAN+rVV10": 0.02}}, {"quantity": "reaction energy before anything leaves", "definition": "The energy of the path's end less that of the surface before the step.", "eV": {"rev-vdW-DF2": -0.64, "RPBE": -0.94}, "zero_point_term_to_add_eV": {"r²SCAN+rVV10": 0.03}}, {"quantity": "desorption energy of what leaves", "definition": "The energy of the products apart less that of the path's end. It includes the surface's relaxation afterwards, and no barrier to it was searched for.", "eV": {"r²SCAN+rVV10": 0.35, "rev-vdW-DF2": 0.19}, "zero_point_term_to_add_eV": {"r²SCAN+rVV10": -0.01}}], "rate_constants": {"about": "log₁₀ of rates in s⁻¹ over one saddle at one site, by harmonic transition-state theory. Each takes its method's energies, and r²SCAN+rVV10's quantum vibrations of the atoms that the zero-point terms cover, with those under 50 cm⁻¹ raised to that. The spread is that of the methods with dispersion. It isn't the whole error, since tunnelling, other paths, anharmonic motion and the other atoms' entropy are left out. None is given where a barrier is too low for the theory, or from a molecule that the method binds by under 3kT. They haven't been checked against measurements, and aren't rates of growth or etching.", "tables": [{"of": "From the surface before the step over the saddle.", "rates": [{"celsius": 100, "log10_per_second": {"r²SCAN+rVV10": 7.1, "rev-vdW-DF2": 7.2, "RPBE": 6.7}, "spread_in_decades": 0.1}, {"celsius": 200, "log10_per_second": {"r²SCAN+rVV10": 8.2, "rev-vdW-DF2": 8.3, "RPBE": 7.9}, "spread_in_decades": 0.1}, {"celsius": 300, "log10_per_second": {"r²SCAN+rVV10": 9.0, "rev-vdW-DF2": 9.0, "RPBE": 8.7}, "spread_in_decades": 0.0}, {"celsius": 400, "log10_per_second": {"r²SCAN+rVV10": 9.5, "rev-vdW-DF2": 9.5, "RPBE": 9.3}, "spread_in_decades": 0.0}]}, {"of": "Backwards from the path's end over the saddle. The molecule can desorb instead, so this doesn't rank gases by how readily they react.", "rates": [{"celsius": 100, "log10_per_second": {"r²SCAN+rVV10": -1.0, "rev-vdW-DF2": -1.9, "RPBE": null}, "spread_in_decades": 0.9}, {"celsius": 200, "log10_per_second": {"r²SCAN+rVV10": 1.7, "rev-vdW-DF2": 1.0, "RPBE": null}, "spread_in_decades": 0.7}, {"celsius": 300, "log10_per_second": {"r²SCAN+rVV10": 3.4, "rev-vdW-DF2": 2.8, "RPBE": null}, "spread_in_decades": 0.6}, {"celsius": 400, "log10_per_second": {"r²SCAN+rVV10": 4.7, "rev-vdW-DF2": 4.2, "RPBE": null}, "spread_in_decades": 0.5}]}]}, "notes": ["A separate search over sites and conformers found no product of this equation alone that lies more than 0.05 eV below this path's."], "states": {"about": "All of these are r²SCAN+rVV10's, unless a key names another method. An atom's number is its place in the cell, and a bonded neighbour is any atom within about 1.3 times the sum of the covalent radii, which at a saddle can be a mere contact. Energies count from the surface before the step, with any arriving gas far away. An imaginary wavenumber is from DFT's curvature along a direction that the optimiser's model gave, so its size is a lower limit. Where a molecule has no bound empty level, its LUMO is a state of its box. A d band's centre is taken from 10 eV below the Fermi level to 5 eV above. The dipole is the whole cell's, and is positive where its positive end is on top.", "in_order": [{"state": "the surface before the step", "is": "a minimum", "energy_eV": 0.0, "lengths_Å": {"Si65–F66": 2.99, "Si65–Ir53": 2.33, "F66–Ir52": 1.94}, "bonded_neighbours_Å": {"Ir52": "F66 1.94, 9 Ir at 2.69 to 2.74", "Ir53": "Si65 2.33, 9 Ir at 2.70 to 2.75", "Si65": "F68 1.58, F67 1.58, F69 1.60, Ir53 2.33", "F66": "Ir52 1.94"}, "bader_charges_e": {"Ir52": 0.34, "Ir53": -0.67, "Si65": 3.06, "F66": -0.59}, "work_function_eV": 6.47, "d_band_centres_from_the_fermi_level_eV": {"Ir52": -2.59, "Ir53": -2.58}, "dipole_e_Å": -0.46}, {"state": "the path's start", "is": "a minimum", "energy_eV": 0.0, "lengths_Å": {"Si65–F66": 2.99, "Si65–Ir53": 2.33, "F66–Ir52": 1.94}}, {"state": "the saddle", "is": "a saddle", "energy_eV": 0.39, "lengths_Å": {"Si65–F66": 1.68, "Si65–Ir53": 2.77, "F66–Ir52": 2.25}, "angles_deg": {"Ir53–Si65–F66": 87, "Ir52–F66–Si65": 116}, "imaginary_wavenumber_per_cm": 125, "bonded_neighbours_Å": {"Ir52": "F66 2.25, 9 Ir at 2.65 to 2.75", "Ir53": "9 Ir at 2.70 to 2.76, Si65 2.77", "Si65": "F67 1.58, F68 1.58, F69 1.62, F66 1.68, Ir53 2.77", "F66": "Si65 1.68, Ir52 2.25"}, "bader_charges_e": {"Ir52": 0.12, "Ir53": -0.22, "Si65": 3.18, "F66": -0.84}, "work_function_eV": 6.24, "dipole_e_Å": -0.33}, {"state": "the path's end", "is": "a minimum", "lengths_Å": {"Si65–F66": 1.56, "Si65–Ir53": 4.01, "F66–Ir52": 3.19}, "bonded_neighbours_Å": {"Ir52": "9 Ir at 2.68 to 2.71", "Ir53": "9 Ir at 2.68 to 2.71", "Si65": "F67 1.56, F68 1.56, F66 1.56, F69 1.56", "F66": "Si65 1.56"}, "bader_charges_e": {"Ir52": -0.06, "Ir53": -0.05, "Si65": 3.39, "F66": -0.87}, "work_function_eV": 5.51, "dipole_e_Å": 0.08}, {"state": "the surface after the step", "is": "a minimum", "bonded_neighbours_Å": {"Ir52": "9 Ir at 2.68 to 2.71", "Ir53": "9 Ir at 2.68 to 2.71"}, "bader_charges_e": {"Ir52": -0.07, "Ir53": -0.07}, "work_function_eV": 5.63, "dipole_e_Å": 0.01}, {"state": "the leaving gas", "is": "a molecule of SiF₄", "lengths_Å": {"Si65–F66": 1.56}, "bonded_neighbours_Å": {"Si65": "F69 1.56, F66 1.56, F68 1.56, F67 1.56", "F66": "Si65 1.56"}, "bader_charges_e": {"Si65": 3.4, "F66": -0.85}, "homo_lumo_gap_eV": {"r²SCAN+rVV10": 10.53}}]}, "structures": {"about": "Positions in Å of the reacting groups and the atoms that hold them, with the vacuum along +z. The slab is periodic in its plane, so two bonded atoms may be printed a cell apart. The minima and saddles are r²SCAN+rVV10's.", "the path's start": "Ir52 1.35 3.90 12.62; Ir53 2.72 6.28 12.65; Si65 2.81 6.42 14.97; F66 1.32 3.85 14.57; F67 1.39 6.52 15.67; F68 3.60 5.23 15.67; F69 3.58 7.73 15.45", "the saddle": "Ir52 1.35 3.90 12.58; Ir53 2.70 6.24 12.63; Si65 2.53 5.47 15.29; F66 1.48 4.26 14.80; F67 1.64 5.76 16.57; F68 3.77 4.55 15.64; F69 3.21 6.93 15.23", "the path's end": "Ir52 1.35 3.91 12.57; Ir53 2.71 6.26 12.57; Si65 2.75 4.69 16.25; F66 1.46 3.95 15.76; F67 2.73 4.74 17.81; F68 4.02 3.92 15.79; F69 2.77 6.15 15.70"}, "run_times": ["search for the lowest product with the learned potential PET-MAD and D3(BJ), 2 runs (69 atoms): 84 to 236 s each on 16 vCPUs (AMD EPYC, Intel Xeon).", "first guesses at the step's saddles with the learned potential PET-MAD and D3(BJ), 2 runs (69 atoms): 162 to 342 s each on 16 vCPUs (AMD EPYC, Intel Xeon).", "relaxations with a learned potential, and not DFT, 2 runs (64 to 69 atoms): 4 to 36 s each on one shared H100.", "checks of the proposed structures with the learned potential PET-MAD and D3(BJ), 3 runs (69 atoms): 17 to 73 s each on 8 vCPUs (AMD EPYC, Intel Xeon).", "r²SCAN+rVV10 relaxation in our DFT code, with the learned potential PET-MAD choosing the steps, 9 runs (64 to 69 atoms): 99 to 505 s each on 16 vCPUs (AMD EPYC, AMD EPYC 9755, Intel Xeon, Intel Xeon 6975P-C).", "r²SCAN+rVV10 single point in our DFT code, with a search for lower electronic states, 12 runs (64 to 69 atoms): 474 to 2,113 s each on 16 vCPUs (AMD EPYC, Intel Xeon).", "r²SCAN+rVV10 relaxation of a molecule in our DFT code, with the learned potential PET-MAD choosing the steps, 2 runs (5 atoms): 14 to 48 s each on 8 vCPUs (AMD EPYC, Intel Xeon).", "r²SCAN+rVV10 single point of a molecule in our DFT code, with a search for lower electronic states, 2 runs (5 atoms): 16 to 42 s each on 8 vCPUs (AMD EPYC, Intel Xeon).", "search for the step's paths with the learned potential PET-MAD and D3(BJ) (69 atoms): 488 s on 16 vCPUs (Intel Xeon).", "searches for saddles and their ends with a learned potential, and not DFT, 3 runs (69 atoms): 2 to 16 s each on one shared H100.", "turning groups about their bonds, with no energies: 2 s on 4 vCPUs (Intel Xeon).", "r²SCAN+rVV10 search for saddles and their ends in our DFT code, with the learned potential PET-MAD choosing the steps (69 atoms): 11,279 s on 16 vCPUs (Intel Xeon).", "rev-vdW-DF2 single point of a molecule in our DFT code, with a search for lower electronic states (5 atoms): 27 s on 8 vCPUs (Intel Xeon).", "RPBE single point of a molecule in our DFT code, with a search for lower electronic states (5 atoms): 14 s on 8 vCPUs (Intel Xeon).", "rev-vdW-DF2 single point in our DFT code, with a search for lower electronic states (69 atoms): 594 s on 16 vCPUs (Intel Xeon).", "RPBE single point in our DFT code, with a search for lower electronic states (69 atoms): 1,743 s on 16 vCPUs (Intel Xeon Platinum 8488C).", "rev-vdW-DF2 single points on 3 structures in our DFT code, with a search for lower electronic states (69 atoms): 1,766 s on 16 vCPUs (Intel Xeon 6975P-C).", "RPBE single points on 3 structures in our DFT code, with a search for lower electronic states (69 atoms): 1,756 s on 16 vCPUs (Intel Xeon).", "r²SCAN+rVV10 force constants by finite differences in our DFT code, 4 runs (64 to 69 atoms): 815 to 4,821 s each on 16 vCPUs (Intel Xeon, Intel Xeon 6975P-C).", "r²SCAN+rVV10 force constants by finite differences in our DFT code (5 atoms): 188 s on 8 vCPUs (Intel Xeon)."]}